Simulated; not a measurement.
{"formula": "LaRhO3", "space_group": "Pnma", "property": "point defect", "of": {"defect": "N on O's site", "site": ["O", "8d", 0.2004, 0.5493, 0.6951]}, "method": {"name": "HSE06 supercell at one k-point, with the atoms held where r²SCAN left them after a search in PBEsol, and corrected for its size, with a higher spin's energy counted from its closed shell's by a second code", "program": "VASP 6.6.1, with our DFT code for the band gap and the permittivities, our DFT code for the energy of a higher spin against its closed shell, and pydefect 0.10.1 for the correction", "known_error": "Only two deep acceptors' levels were checked, which were 0.06 and 0.13 eV deeper than measured. None of those checks against measurement had a state whose energy was counted from its closed shell's by a second code, as one is here."}, "notes": ["Charges from +1 to −1 were calculated, in a supercell of 80 atoms whose images lie 11.0 Å apart. There, at one mean-value k-point, away from Γ, VASP relaxed nine defect structures with PBEsol, and then, with r²SCAN, the best at each charge that the defect held. A relaxation stops, often at its first step in the second functional, once it is predicted to gain under 4 meV more in the first or 8 meV in the second, and that gain is counted. One that runs out of steps may have up to 50 meV left. The size correction (after Kumagai and Oba) uses a static permittivity of 21 to 22 by axis. Of two sites it is on the one that is lowest at a charge of −1, by 0.01 eV in PBEsol. Its other charges were started only there, and on another site its levels may differ."], "caution": "The crystal's structure or ground state is in some doubt; see the notes after the results.", "values": {"host_band_gap_eV": 2.13, "stable_charges": [1, 0, -1], "transition_levels": [{"charges": "+1/0", "above_valence_band_eV": null, "below_conduction_band_eV": null}, {"charges": "0/-1", "above_valence_band_eV": 1.37, "below_conduction_band_eV": 0.76}]}, "structure": {"cell": {"a": 5.751, "b": 7.904, "c": 5.516}, "sites": [["La", "4c", 0.0616, 0.25, 0.4843], ["Rh", "4a", 0, 0, 0], ["O", "4c", 0.4759, 0.25, 0.5966], ["O", "8d", 0.2004, 0.5493, 0.6951]], "relaxed_in": "r²SCAN", "starting_structure": "a measured one from the Crystallography Open Database"}, "ground_state": {"method": "r²SCAN", "program": "our DFT code", "energy_above_hull_meV_per_atom": 0, "magnetic_order": "none"}, "notes_on_the_results": {"notes": ["VASP then ran HSE06 on four of the defect's structures and on the perfect cell, with the atoms held. Those are the states that were stable in r²SCAN or might become so, and the hybrid hasn't tested any other charge. The valence-band top is the perfect cell's highest level, moved by r²SCAN's step from its k-point to the true top, and the gap of 2.1 eV is HSE06's by our DFT code.", "As the Fermi level rises through the gap, the defect's charge goes from +1 to 0, then −1. (0/−1) lies 1.37 eV above the valence-band top and 0.76 eV below the conduction-band bottom.", "At a charge of −1, it has 2 Rh at 2.02 Å and 3 La at 2.34 to 2.70 Å, where O had 2 Rh at 2.07 Å and 3 La at 2.40 to 2.75 Å. At a charge of 0, with one unpaired electron and 71% of the atoms' spin on one N and one Rh, it has 2 Rh at 1.96 Å and 3 La at 2.45 to 2.77 Å, where O had 2 Rh at 2.07 Å and 3 La at 2.40 to 2.75 Å. At a charge of +1, with two unpaired electrons and 87% of the atoms' spin on one N and two Rh, it has 2 Rh at 1.92 Å and 3 La at 2.61 to 2.80 Å, where O had 2 Rh at 2.07 Å and 3 La at 2.40 to 2.75 Å.", "Where a closed shell's last filled and first empty orbitals lay close in energy and were at least partly localised, our DFT code relaxed it in r²SCAN both without spin and as a triplet. For the charge of +1, where they lay 0.16 eV apart, the triplet was then relaxed in VASP too, and there it lies 0.08 eV lower than the closed shell, and so takes its place. So the spin at +1 is unsure in r²SCAN. Our DFT code then ran HSE06 on both spins, each held at its own structure in r²SCAN. The higher spin's energy is VASP's for the closed shell plus our DFT code's difference, and its atoms' spins are our DFT code's, by Hirshfeld's partition. In HSE06 the triplet at +1 is 0.43 eV lower than the closed shell, and takes its place. No state with opposed spins and no net moment was sought.", "Each charge's spin was chosen at a k-point that splits degenerate levels, and in PBEsol unless another came close there or a triplet was run as above, so a higher one may be the true one. Only the nearest neighbours are listed, so longer bonds may be left out.", "With two or more holes, this defect may have a lower structure than the search found, since the atoms around it can then bond or move in more ways than were tried. So the values that this is likeliest to change aren't given, and the others are for the structures that were found.", "The remaining notes are on the crystal's structure and ground state.", "Learned potentials relaxed some other structures of this formula and put them higher, and DFT didn't calculate them, so one may still be lower.", "In our tests on compounds of Rh, Ir, Pd, Pt or Au with oxygen or a halogen, so narrow a gap in r²SCAN was typically 45 to 65% narrower than HSE06's, which may itself be too wide."]}, "run_times": {"this_property": ["Our DFT code, r²SCAN single point (20 atoms, 36 k-points): 9 s on 4 vCPUs (AMD EPYC).", "Our DFT code, HSE06 single point with band energies (20 atoms, 64 k-points, bands at 1 k-point): 3.4 min on 16 vCPUs (AMD EPYC).", "Our DFT code, r²SCAN single point with band energies (20 atoms, 90 k-points, bands at 4 k-points): 16 s on 4 vCPUs (AMD EPYC).", "Our DFT code, r²SCAN DFPT Γ-point phonons, permittivity and Born charges with their ground state (20 atoms, 96 k-points, further k-points of its own for the field's response): 2.0 min on 16 vCPUs (AMD EPYC).", "pydefect, finite-size charge corrections, 21 runs: 1 to 4 s each on 4 vCPUs, summing to 55 s.", "Our DFT code, r²SCAN relaxation of a supercell's atoms, to compare its spins, 2 runs (80 atoms, 1 k-point): 2.3 min (2 steps) and 18 min (spin-polarised, 8 steps) on 4 vCPUs (Intel Xeon).", "Our DFT code, HSE06 single point of a supercell, to compare its spins, 2 runs (80 atoms, 1 k-point): 4.2 min and 6.9 min (spin-polarised) on 4 vCPUs (Intel Xeon).", "Its runs, timed or not, include those on the perfect crystal, and the semilocal search for the defect's structures."]}}